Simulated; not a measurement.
{"formula": "Ag2PdP2O7", "space_group": "C2/c", "property": "Seebeck coefficient against doping and temperature", "of": {"carriers": "electrons"}, "method": {"name": "Boltzmann equation at a constant relaxation time, on HSE06's bands with spin–orbit coupling, as our own script fitted them to its levels and r²SCAN's", "program": "The DFT code and BoltzTraP2 26.3.1", "known_error": "In our only tests with gaps over 1 eV in r²SCAN, on three oxides and TiCoSb, whose gaps reach 2.2 eV, it fell short of all 14 measured coefficients, typically by a third."}, "notes": ["BoltzTraP2 interpolated the bands from 157 k-points that symmetry leaves distinct, and misses further points near the edges by about 1 meV.", "Each mass is that of one parabolic band with as many electrons and the same conductivity or Seebeck coefficient.", "The values without an axis are for grains of all orientations side by side. In so low a symmetry the axes are the conductivity's principal ones, which are found anew at each doping and temperature.", "While one sign of carrier conducts, the coefficient depends on how the relaxation time changes with energy, and not on its length. The second set of values has scattering in proportion to the density of states, which in doped crystals missed measurements by more, nearly always falling short, and sometimes had the wrong sign.", "The highest power factor is sought among the dopings of 10¹⁷ to 10²¹ per cm³ that give the coefficient the carriers' own sign, and leave the Fermi level within 0.5 eV of the gap.", "Doping only moves the Fermi level in the static crystal's bands, which is crude at 10²¹ per cm³. Phonon drag and polarons are left out, and whether the crystal can be so doped or so heated isn't calculated.", "The remaining notes are on the crystal's structure and ground state.", "r²SCAN puts Cu's and Ag's filled d levels too high, so such a compound's gap is typically 0.8 to 1.5 eV too narrow, and can close."], "structure": {"cell": {"a": 16.272, "b": 5.554, "c": 8.56, "beta": 120.67}, "sites": [["Ag", "8f", 0.2435, 0.2056, 0.291], ["Pd", "4a", 0, 0, 0], ["P", "8f", 0.1023, 0.3429, 0.849], ["O", "4e", 0, 0.5245, 0.25], ["O", "8f", 0.1061, 0.1908, 0.003], ["O", "8f", 0.1068, 0.1918, 0.7028], ["O", "8f", 0.1792, 0.4692, 0.424]], "relaxed_in": "r²SCAN", "starting_structure": "a measured one from the Crystallography Open Database"}, "values": {"net_doping_per_cm3": [1e+18, 1e+19, 1e+20, 1e+21], "seebeck_coefficient_microvolt_per_K": {"300 K": [-647, -449, -253, -82], "600 K": [-715, -517, -319, -126], "900 K": [-743, -545, -346, -146]}, "seebeck_coefficient_with_scattering_by_density_of_states_microvolt_per_K": {"300 K": [-609, -411, -219, -54], "600 K": [-687, -489, -292, -109], "900 K": [-726, -527, -330, -136]}, "seebeck_coefficient_by_axis_microvolt_per_K": {"best conducting": {"300 K": [-656, -457, -261, -89], "600 K": [-724, -526, -328, -134], "900 K": [-751, -553, -354, -153]}, "second": {"300 K": [-631, -433, -237, -59], "600 K": [-690, -492, -293, -96], "900 K": [-716, -517, -318, -115]}, "third": {"300 K": [-630, -432, -236, -82], "600 K": [-708, -510, -313, -127], "900 K": [-739, -541, -343, -144]}}, "conductivity_over_relaxation_time_1e18_per_ohm_m_s": {"300 K": [0.013, 0.13, 1.2, 10], "600 K": [0.01, 0.1, 1.0, 8.9], "900 K": [0.0086, 0.086, 0.85, 7.6]}, "conductivity_over_relaxation_time_by_axis_1e18_per_ohm_m_s": {"best conducting": {"300 K": [0.025, 0.25, 2.4, 22], "600 K": [0.022, 0.22, 2.2, 20], "900 K": [0.019, 0.19, 1.9, 17]}, "second": {"300 K": [0.01, 0.1, 1.0, 7.0], "600 K": [0.0073, 0.073, 0.71, 5.4], "900 K": [0.0054, 0.054, 0.52, 4.1]}, "third": {"300 K": [0.0027, 0.027, 0.26, 1.8], "600 K": [0.002, 0.02, 0.2, 1.7], "900 K": [0.0017, 0.017, 0.16, 1.4]}}, "fermi_level_above_the_conduction_band_bottom_eV": {"300 K": [-0.14, -0.08, -0.01, 0.09], "600 K": [-0.32, -0.2, -0.08, 0.07], "900 K": [-0.53, -0.35, -0.17, 0.04]}, "conductivity_mass_in_electron_masses": {"300 K": [2.2, 2.2, 2.3, 2.8], "600 K": [2.7, 2.7, 2.8, 3.2], "900 K": [3.3, 3.3, 3.3, 3.7]}, "seebeck_mass_in_electron_masses": {"300 K": [3.3, 3.3, 3.2, 2.8], "600 K": [2.8, 2.8, 2.8, 2.4], "900 K": [2.3, 2.3, 2.3, 2.0]}, "highest_power_factor_over_relaxation_time_1e10_W_per_m_K2_s": {"300 K": 9.5, "600 K": 16, "900 K": 17}, "doping_at_that_power_factor_per_cm3": {"300 K": 3e+20, "600 K": 5e+20, "900 K": 6e+20}, "seebeck_coefficient_at_that_power_factor_microvolt_per_K": {"300 K": -166, "600 K": -180, "900 K": -190}, "gap_of_these_bands_eV": 3.13}, "ground_state": {"method": "r²SCAN", "program": "dft", "energy_above_hull_meV_per_atom": 0, "magnetic_order": "none"}, "notes_on_the_results": {"notes": ["The bands are r²SCAN's, corrected by a fit to HSE06's own levels at 48 k-points. Near the edges the fit misses a point that is left out of it by about 12 meV, on average.", "The bands have a gap of 3.13 eV, against a gap of 1.54 eV in r²SCAN with spin–orbit coupling.", "Within 0.3 eV of their bottom, the conduction bands have minima at a point near k = (0.99, 0.4, 0) (2 valleys). Here k is in the reciprocal axes of the conventional cell. Valleys with a barrier of under 15 meV between them count as one."]}, "run_times": {"this_property": ["r²SCAN+SOC single point with band energies, 5 runs (24 atoms, 36 k-points): from 26 s (bands at 6 k-points) to 56 s (bands at 51 k-points) on 16 vCPUs, summing to 3.6 min.", "Gaussian-process model of a hybrid's correction to the bands, 4 runs: 2 s each on 4 vCPUs (AMD EPYC), summing to 8 s.", "HSE06+SOC single point with band energies, 4 runs (24 atoms, 10 k-points, light settings): from 84 s (bands at 9 k-points) to 1.8 min (bands at 12 k-points) on 32 vCPUs (AMD EPYC), summing to 6.3 min.", "r²SCAN+SOC single point with band energies (24 atoms, 36 k-points, bands at 4 k-points): 22 s on 16 vCPUs (AMD EPYC).", "BoltzTraP2, band interpolation and Boltzmann transport (24 atoms, 17 bands, 157 irreducible k-points): 6 s on 4 vCPUs (AMD EPYC).", "BoltzTraP2, band interpolation and search for valleys (24 atoms, 17 bands, 157 irreducible k-points): 2 s on 4 vCPUs (AMD EPYC).", "Together these used 4.4 vCPU-hours."]}}